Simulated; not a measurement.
{"formula": "Hf2MoZn", "space_group": "P4/mmm", "property": "optical response and colour of a metal", "method": {"name": "r²SCAN", "program": "dft", "known_error": "In our tests on 21 metals, its reflectance near 633 nm missed the measured one by 4 percentage points in the median, but by 19 to 28 in copper, TiN and AuAl₂, and in an earlier test by 38 in VN."}, "notes": ["The spectrum is that of independent particles, without local fields or spin–orbit coupling. The free electrons' damping isn't calculated, but taken as 0.1 eV. The transitions between bands are smeared by 0.1 eV, and their lifetimes, which would smooth peaks and dips, are left out.", "A reflectance is a flat surface's at normal incidence, and the colour is that of its mirror reflection in daylight. They and ε are means over polarisations. The film is free-standing and has that mean ε, and the sunlight is AM1.5G. The sphere is far smaller than the wavelength, and a value for a range is a mean over photon energy. The dip is the lowest clear local minimum from 390 to 750 nm, and its place is only rough.", "The lowest plasmon is taken as the first energy at which ε₁ rises through zero with an ε₂ under 2, or under 5 if that zero is sharp. The strongest peak of energy loss can lie far higher. Over 8 eV ε₁ often grazes zero, so the plasmon can be many eV wide, and another zero could have counted. Its energy hasn't been tested against measurement."], "structure": {"cell": {"a": 3.37, "c": 6.402}, "sites": [["Hf", "2g", 0, 0, 0.2405], ["Mo", "1c", 0.5, 0.5, 0], ["Zn", "1d", 0.5, 0.5, 0.5]], "relaxed_in": "r²SCAN", "starting_structure": "a calculated one from the Open Quantum Materials Database"}, "values": {"unscreened_plasma_energy_of_free_electrons_eV": 4.85, "least_unscreened_plasma_energy_over_polarisations_eV": 4.16, "polarisation_of_plasmon_and_onset": "across c", "lowest_plasmon_eV": 18.62, "interband_onset_eV": null, "reflectance_percent": {"450 nm": 45, "550 nm": 45, "633 nm": 45, "650 nm": 45}, "permittivity_at_633_nm": {"ε1": 5.9, "ε2": 15}, "dip_in_reflectance": {"wavelength_nm": 510, "reflectance_percent": 44}, "interband_ε2": {"0.5 eV": 75, "0.75 eV": 34, "1 eV": 20, "1.25 eV": 17, "1.5 eV": 14, "2 eV": 15, "3 eV": 20, "5 eV": 12}, "colour_CIELAB": {"L*": 73, "a*": 1, "b*": 0, "C*": 1}, "sunlight_absorbed_by_an_opaque_piece_percent": 45, "daylight_through_a_10_nm_film_percent": 28, "width_of_hyperbolic_range_eV": 0.0, "absorption_of_a_small_sphere_in_water_um2_per_um3": {"400 to 700 nm": 11, "700 to 1350 nm": 7.6}, "mean_interband_ε2_from_800_to_2500_nm": 27}, "ground_state": {"method": "r²SCAN", "program": "dft", "energy_above_hull_meV_per_atom": 6, "magnetic_order": "none"}, "notes_on_the_results": {"notes": ["The free electrons' plasma energy is 4.85 eV (5.2 across c and 4.2 along c). The plasmon is given for light polarised across c, where the crystal conducts best. That polarisation's ε₁ first rises through zero at 1.59 eV, but with an ε₂ of 15 that is too damped to count as a plasmon. The lowest zero that is sharp, or has little loss, is the plasmon at 18.62 eV.", "Up to 8 eV, the mean ε₂ of the transitions between bands has a local peak of 23 at 3.2 eV. For light polarised across c, the ε₂ of the transitions between bands is already over 1 at 0.3 eV, the lowest energy that is looked at, so no onset is given. A clear window, in which it stays under 1 just above the plasmon, is looked for only where the plasmon lies under 5 eV.", "At 633 nm, depending on the polarisation, it reflects 47% across c and 43% along c, a contrast of 4 points.", "The absorption of a small sphere of it in water has no strong, clear peak between 0.5 and 5 eV, but rises to 45 μm² per μm³ by 5 eV. The sphere's plasmon needs ε₁ near −3.5 and a small ε₂.", "From 3.41 eV to 3.59 eV, ε₁ is negative for one polarisation and positive for another, and that is the widest of several such stretches. But to count as hyperbolic it has to be larger in size than ε₂ in both, and no such range is 0.05 eV wide. Within that stretch it comes nearest at 3.50 eV, where ε is −1.8 + 21i across c and 2.1 + 24i along c."]}, "run_times": {"this_property": ["r²SCAN single point with independent-particle optics (4 atoms, 810 k-points, 37 empty bands): 11 min on 4 vCPUs (AMD EPYC)."]}}